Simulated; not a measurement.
{"formula": "Zr3As2P", "space_group": "P-3m1", "property": "orbital make-up of the electronic states", "method": {"name": "r²SCAN, with Löwdin's projections of the states", "program": "our DFT code", "known_error": "In our tests on 61 crystals, our DFT code and VASP agreed within 0.05 eV on a centre and 1 point on a share nine times in ten, but another choice of orbitals often changes a share by 10 to 60% of itself, and typically moves a centre by 0.1 eV, or by 0.3 for an early metal's d and 0.7 for a metal's p."}, "notes": ["Our DFT code projects the states on free atoms' orbitals, made orthogonal by Löwdin's method, and our own script averages over energy, so counts and shares are approximate.", "A shell's centre is the mean energy of the middle 80% of its filled states, over all its element's atoms, and its marks are the means around their 10% and 90% points. Its count includes its share of the bonds, so a formally empty shell has one too.", "Energies are from the Fermi level, and states are counted down to −17 eV. A shell may have gaps between its marks, so its centre is a mean and needn't be a level. Weight in a distant band can pull a mark far out, and the centre too.", "Densities of states are of both spins, and are converged to about 5%, except beside narrow peaks and in dips. Those at the Fermi level are averaged over about 0.1 eV, so beside a steep edge they take in its tail.", "The rest of the states lies in shells that aren't named, such as most elements' outer s, or in no orbital, as between the atoms. Most metals' empty p shells aren't projected on, so their neighbours' counts and shares take in part of that weight."], "structure": {"cell": {"a": 3.816, "c": 9.383}, "sites": [["Zr", "1a", 0, 0, 0], ["Zr", "2d", "1/3", "2/3", 0.3481], ["As", "2d", "1/3", "2/3", 0.8296], ["P", "1b", 0, 0, 0.5]], "relaxed_in": "r²SCAN", "starting_structure": "a calculated one from the Open Quantum Materials Database"}, "values": {"filled_shells": {"Zr 4d": {"electrons_per_atom": 3.1, "centre_eV": -3.43, "lower_mark_eV": null, "upper_mark_eV": -0.5}, "As 4s": {"electrons_per_atom": 1.5, "centre_eV": -11.96, "lower_mark_eV": -12.6, "upper_mark_eV": -10.7}, "As 4p": {"electrons_per_atom": 3.8, "centre_eV": -3.99, "lower_mark_eV": -5.6, "upper_mark_eV": -2.2}, "P 3p": {"electrons_per_atom": 3.8, "centre_eV": -4.34, "lower_mark_eV": -5.7, "upper_mark_eV": -2.7}}, "states_at_the_fermi_level_per_eV_per_atom": 0.49, "mean_states_per_eV_per_atom_in_ranges_from_the_fermi_level": {"−1.5 to 0 eV": 0.31, "−0.3 to 0 eV": 0.44, "0 to 0.3 eV": 0.58, "0 to 1.5 eV": 0.73}, "shares_at_the_fermi_level_percent": {"Zr 4d": 82, "As 4p": 9, "P 3p": 3, "As 4s": 1, "the rest": 6}, "states_at_the_fermi_level_per_eV_per_atom_of_its_element": {"Zr 4d": 0.8, "As 4s": 0.01, "As 4p": 0.13, "P 3p": 0.1}}, "ground_state": {"method": "r²SCAN", "program": "our DFT code", "energy_above_hull_meV_per_atom": 88, "magnetic_order": "none"}, "notes_on_the_results": {"notes": ["Part of Zr 4d lies far down, among the s bands, which pull its lower mark down to −8.4 eV, so that isn't given as a value.", "Within 1.5 eV of the Fermi level the density of states, per eV and atom and averaged over about 0.1 eV, is highest (1.16) at the upper end of that range. Within 1.5 eV of the Fermi level it is lowest (0.18) at the lower end of that range."]}, "run_times": {"this_property": ["Our DFT code, r²SCAN single point with density of states (6 atoms, 484 k-points, 2,800-point k-mesh for the density of states): 19 s on 16 vCPUs (Intel Xeon)."]}}